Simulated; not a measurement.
{"formula": "Co2PtTe6", "space_group": "P-31m", "property": "band gap", "method": {"name": "HSE06, without phonons or spin–orbit coupling, but for the values that name the coupling", "program": "dft", "known_error": "In our tests HSE06 closed several narrow gaps, of up to 0.3 eV, and an optical one of 0.75 eV. A zero can also be false where the real crystal has a lower symmetry."}, "notes": ["The calculation keeps the crystal's symmetry, so it could miss a gap that needs orbitals or charges to order, or atoms to pair."], "values": {"band_gap_eV": 0.0, "band_gap_with_spin_orbit_eV": 0.0}, "structure": {"cell": {"a": 6.702, "c": 5.396}, "sites": [["Co", "2c", "1/3", "2/3", 0], ["Pt", "1a", 0, 0, 0], ["Te", "6k", 0.3483, 0, 0.2434]], "relaxed_in": "r²SCAN+rVV10", "starting_structure": "a calculated one from the Alexandria database"}, "ground_state": {"method": "r²SCAN+rVV10", "program": "dft", "energy_above_hull_meV_per_atom": 11, "band_gap_eV": 0.0, "band_gap_with_spin_orbit_eV": 0.0, "magnetic_order": "none"}, "notes_on_the_results": {"notes": ["When HSE06 is made self-consistent with spin–orbit coupling, there is still no gap."]}, "run_times": {"this_property": ["HSE06 single point with band energies (9 atoms, 80 k-points, bands at 7 k-points): 40 s on 16 vCPUs (AMD EPYC).", "HSE06 single point (9 atoms, 80 k-points): 29 s on 16 vCPUs (AMD EPYC).", "r²SCAN+SOC single point with band energies (9 atoms, 150 k-points, with a search for the band edges over many further k-points): 14 s on 16 vCPUs (AMD EPYC).", "HSE06+SOC single point with band energies (9 atoms, 80 k-points, bands at 4 k-points): 3.7 min on 32 vCPUs (AMD EPYC).", "r²SCAN single point, 2 runs (9 atoms): 8 s (80 k-points) and 19 s (576 k-points) on 4 vCPUs (AMD EPYC).", "r²SCAN single point with band energies (9 atoms, 288 k-points, bands at 138 k-points): 14 s on 16 vCPUs (AMD EPYC).", "Together these used 2.4 vCPU-hours."]}}